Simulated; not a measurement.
{"material": "amorphous SiO₂/largely crystalline HfO₂ with an oxide layer of 50% Ce and 50% W", "family": "dipole layers between amorphous silica and largely crystalline hafnia", "design": {"dopant": "Ce", "codopant": "W", "share": 50}, "added_cations_1e14_per_cm2": {"Ce": 3.63, "W": 3.63}, "method": "Learned potentials made this structure. NEP89 quenched the two films, and PET-MAD relaxed them, and then, with every mass set to 25 u, melted the middle of the stack at 5000 K, held it at 3200 K for 4.5 ps, cooled it to 1400 K in 9 ps and then to 100 K, and relaxed it. r²SCAN at 500 eV (PAW, Γ point, dipole correction) then relaxed it for up to 12 steps, towards 0.12 eV/Å. Atoms tagged 0 stayed where the potentials put them, and those tagged 2 moved as one body. The undoped stacks' and crystalline oxides' values were calculated beforehand in the DFT code, with the same PAW files. A threshold shift is the vacuum step of a blank, which is the same stack with a layer of HfO₂, less this stack's.", "check_against_measurements": "This method missed its check: for six elements, differences between mean shifts were 0.32 V off, where 0.25 was allowed and predicting no change gives 0.44. That supports a large change's direction, and not its size. The other quantities are unchecked. No measured shift was compared for Ce. No measured shift was compared for W.", "limits": "There is no silicon channel, gate metal or fixed charge, and the layer was put at the interface by hand. The potentials have no explicit long-range electrostatics. PET-MAD's energies favour large dipoles more than r²SCAN's do, so it probably exaggerates differences between layers. The slab's free faces can set its gap. The melt's height is fixed by an assumed volume for each oxide, which the added thickness mostly repeats.", "note": "This is one small glass. Its step scatters from glass to glass by 0.6 to 1.2 V, depending on the layer, so only the mean of many is a prediction. A state's shares are as the DFT code divides it among the atoms, and another division would give other shares.", "zero_of_the_shifts": "The blank only adds HfO₂ to HfO₂, which should shift nothing, yet its vacuum step lies 0.26 ± 0.05 V from that of the stack with no layer, for an unknown cause. So the zero of these shifts is unsure by about that much, and those from the blank were mostly more negative than the measured ones.", "threshold_shift_of_all_cells_V": {"mean": -0.465, "standard_error": 0.059, "cells": 124, "mean_from_the_stack_with_no_layer": -0.196}, "r2SCAN": {"vacuum_step_hafnia_less_silica_eV": -0.643, "slab_gap_eV": 2.004, "highest_filled_state_shares": {"O": 0.95, "Si": 0.0, "Hf": 0.05, "Ce": 0.0, "W": 0.0}, "lowest_empty_state_shares": {"O": 0.03, "Si": 0.0, "Hf": 0.0, "Ce": 0.96, "W": 0.0}, "threshold_shift_V": -0.333, "largest_force_left_eV_per_angstrom": 0.072, "dopants": {"Ce": {"effective_coordination_number": 4.71, "oxygen_bond_angstrom": 2.202, "share_of_its_oxygens_on_Si": 0.13, "share_of_its_oxygens_on_Hf": 0.4}, "W": {"effective_coordination_number": 4.05, "oxygen_bond_angstrom": 1.809, "share_of_its_oxygens_on_Si": 0.35, "share_of_its_oxygens_on_Hf": 0.18}}, "Si_O_Si_bridges": 44, "oxygens_on_one_Si": 8, "O_O_bonds": 0}, "structure_from_the_learned_potentials": {"cell_angstrom": [10.5, 10.5, 30.0], "elements": "O O O O O O Si O Si Si Si O O O O O Si Si Si O O O O O O Si Si Si O O O Si O O O O Si O O O O Si O O O O Si Si O O Si Si O O Si O O O O O Si Si Si Si O O O Si O O O Si O O Hf O O Hf O Hf O O O Hf O Hf O O O O Hf O Hf Hf Hf Hf O O O O O O Hf O O O Hf O Hf O O O O Hf O O Hf Hf O O O Hf O O Hf O Hf O O O Hf Hf O O O Hf Hf O O O O Hf O O O O O O Ce O O Ce O W Ce O O O O O O W W W O O O O O O Ce O", "tags": "1011100110110100010100100110001000010111100100001000111100111110010101012111221222212211122121112112112221111211222212122112211221112212211122211111111111111111111111111111", "positions_angstrom": [[8.034, 2.567, 9.852], [5.072, 6.774, 6.345], [4.577, 6.767, 9.913], [4.652, 4.56, 13.041], [1.124, 8.554, 11.906], [7.881, 7.636, 6.008], [1.552, 8.604, 6.35], [5.931, 8.727, 10.541], [3.303, 5.737, 9.598], [4.148, 9.952, 6.183], [8.665, 0.305, 12.825], [1.72, 6.219, 9.574], [2.979, 3.093, 6.252], [3.603, 6.611, 19.127], [3.766, 5.393, 8.075], [9.77, 1.144, 8.44], [4.413, 2.364, 6.484], [6.767, 9.982, 11.014], [8.202, 1.289, 8.843], [5.883, 3.179, 11.142], [1.189, 4.68, 7.834], [5.832, 3.13, 6.176], [10.082, 9.099, 16.618], [2.469, 7.542, 7.215], [9.342, 5.638, 5.287], [10.459, 9.223, 11.021], [4.119, 0.685, 11.626], [9.357, 4.074, 5.733], [6.7, 7.83, 8.199], [0.802, 9.751, 7.214], [3.565, 4.452, 10.613], [0.252, 5.694, 8.695], [4.373, 0.968, 5.635], [9.897, 6.681, 7.694], [2.63, 5.498, 5.752], [7.275, 6.476, 10.321], [3.447, 0.871, 8.637], [7.98, 1.701, 12.37], [0.688, 9.831, 9.744], [7.976, 4.197, 12.101], [9.387, 8.11, 10.538], [7.42, 2.819, 6.456], [1.883, 1.278, 8.454], [3.731, 2.199, 12.195], [0.444, 3.66, 5.645], [4.423, 2.023, 8.072], [1.805, 4.212, 6.377], [0.62, 0.262, 8.453], [7.641, 9.634, 12.334], [3.784, 10.035, 7.775], [9.432, 7.019, 6.154], [6.34, 7.835, 6.622], [5.699, 0.556, 11.575], [9.716, 5.498, 9.926], [6.08, 7.379, 9.679], [5.295, 4.926, 17.628], [8.34, 2.939, 5.047], [7.462, 1.465, 7.389], [2.496, 4.808, 14.459], [3.58, 0.522, 10.159], [4.455, 3.652, 11.708], [8.832, 6.584, 10.805], [4.148, 4.62, 14.584], [3.541, 6.37, 6.8], [8.438, 3.956, 7.131], [7.612, 0.048, 9.726], [2.795, 9.296, 5.478], [7.471, 2.869, 11.35], [5.598, 9.187, 6.058], [3.344, 10.05, 12.485], [0.24, 7.899, 5.611], [2.1, 9.126, 13.048], [7.812, 3.126, 22.934], [9.633, 1.185, 17.343], [2.305, 6.616, 20.772], [8.922, 6.58, 19.301], [7.811, 10.127, 22.935], [3.973, 1.372, 23.432], [1.161, 4.844, 21.041], [1.307, 6.621, 24.527], [7.855, 1.374, 24.892], [10.339, 6.623, 23.133], [10.338, 3.123, 23.135], [7.643, 3.127, 20.817], [2.602, 4.872, 24.903], [1.308, 3.121, 24.527], [3.67, 3.138, 19.448], [4.774, 0.256, 14.687], [8.96, 3.222, 19.258], [7.855, 4.873, 24.89], [6.562, 3.12, 24.521], [9.001, 8.353, 21.255], [9.225, 4.872, 23.419], [2.25, 3.103, 20.872], [5.076, 4.891, 19.677], [7.57, 10.128, 20.789], [0.161, 1.371, 24.948], [6.248, 3.152, 19.304], [1.448, 10.055, 14.154], [5.415, 1.37, 24.953], [3.669, 1.39, 21.32], [8.992, 1.382, 21.182], [1.308, 10.12, 24.528], [0.161, 4.873, 24.949], [2.561, 6.625, 22.946], [6.092, 6.666, 19.448], [10.205, 4.909, 19.634], [9.015, 4.871, 21.28], [2.263, 10.139, 20.787], [10.338, 10.121, 23.136], [4.926, 1.787, 17.673], [1.174, 8.362, 21.043], [5.086, 10.121, 23.14], [6.562, 6.62, 24.521], [2.602, 1.375, 24.904], [5.414, 8.37, 24.952], [4.991, 1.373, 19.708], [9.225, 1.372, 23.42], [2.708, 4.976, 17.328], [2.56, 3.126, 22.944], [7.812, 6.625, 22.934], [7.574, 6.66, 20.826], [2.364, 7.293, 16.294], [2.603, 8.374, 24.901], [3.974, 8.371, 23.43], [8.905, 10.038, 19.306], [10.233, 8.361, 19.592], [5.415, 4.871, 24.952], [7.854, 8.373, 24.889], [4.418, 3.261, 15.39], [4.983, 8.41, 19.587], [10.151, 1.306, 19.432], [0.16, 8.37, 24.949], [5.086, 3.121, 23.14], [6.458, 8.451, 21.068], [6.562, 10.12, 24.522], [9.226, 8.371, 23.419], [10.332, 6.108, 14.531], [6.477, 1.372, 21.087], [0.878, 10.096, 19.23], [5.086, 6.62, 23.138], [3.973, 4.871, 23.431], [2.56, 10.127, 22.945], [3.701, 8.293, 21.214], [6.516, 4.86, 21.125], [0.978, 3.108, 19.061], [9.953, 0.005, 11.889], [0.885, 6.616, 19.241], [6.485, 3.34, 16.825], [3.686, 10.182, 19.38], [7.462, 9.553, 16.627], [5.278, 10.401, 16.588], [2.575, 7.68, 13.676], [1.492, 6.174, 13.829], [2.655, 2.791, 17.37], [3.697, 4.965, 21.264], [1.145, 1.394, 20.948], [1.254, 5.681, 12.234], [4.564, 5.974, 15.383], [3.045, 0.647, 16.539], [8.987, 6.4, 12.405], [3.703, 6.516, 17.029], [8.945, 4.851, 13.589], [8.99, 10.377, 16.261], [7.817, 4.633, 14.931], [4.722, 8.1, 17.45], [1.615, 2.581, 15.633], [6.136, 10.154, 19.175], [9.013, 0.228, 14.404], [7.081, 1.611, 16.161], [2.796, 1.209, 14.553], [10.095, 3.585, 13.633]]}, "structure_after_r2SCAN": {"cell_angstrom": [10.5, 10.5, 30.0], "elements": "O O O O O O Si O Si Si Si O O O O O Si Si Si O O O O O O Si Si Si O O O Si O O O O Si O O O O Si O O O O Si Si O O Si Si O O Si O O O O O Si Si Si Si O O O Si O O O Si O O Hf O O Hf O Hf O O O Hf O Hf O O O O Hf O Hf Hf Hf Hf O O O O O O Hf O O O Hf O Hf O O O O Hf O O Hf Hf O O O Hf O O Hf O Hf O O O Hf Hf O O O Hf Hf O O O O Hf O O O O O O Ce O O Ce O W Ce O O O O O O W W W O O O O O O Ce O", "tags": "1011100110110100010100100110001000010111100100001000111100111110010101012111221222212211122121112112112221111211222212122112211221112212211122211111111111111111111111111111", "positions_angstrom": [[8.039, 2.596, 9.81], [5.072, 6.774, 6.345], [4.578, 6.812, 9.887], [4.74, 4.669, 13.04], [1.096, 8.645, 12.003], [7.881, 7.636, 6.008], [1.552, 8.604, 6.35], [5.946, 8.757, 10.56], [3.312, 5.765, 9.598], [4.148, 9.952, 6.183], [8.694, 0.397, 12.803], [1.721, 6.23, 9.556], [2.979, 3.093, 6.252], [4.144, 6.814, 19.186], [3.766, 5.393, 8.075], [9.77, 1.144, 8.44], [4.413, 2.364, 6.484], [6.77, 10.022, 11.039], [8.202, 1.289, 8.843], [5.922, 3.269, 11.13], [1.189, 4.68, 7.834], [5.832, 3.13, 6.176], [10.318, 9.382, 16.439], [2.469, 7.542, 7.215], [9.342, 5.638, 5.287], [10.476, 9.273, 11.024], [4.124, 0.762, 11.649], [9.357, 4.074, 5.733], [6.7, 7.83, 8.199], [0.802, 9.751, 7.214], [3.601, 4.502, 10.623], [0.252, 5.694, 8.695], [4.373, 0.968, 5.635], [9.897, 6.681, 7.694], [2.63, 5.498, 5.752], [7.295, 6.53, 10.344], [3.447, 0.871, 8.637], [7.976, 1.77, 12.334], [0.739, 9.827, 9.74], [8.086, 4.254, 12.023], [9.419, 8.153, 10.516], [7.42, 2.819, 6.456], [1.883, 1.278, 8.454], [3.784, 2.288, 12.217], [0.444, 3.66, 5.645], [4.423, 2.023, 8.072], [1.805, 4.212, 6.377], [0.62, 0.262, 8.453], [7.665, 9.704, 12.353], [3.784, 10.035, 7.775], [9.432, 7.019, 6.154], [6.34, 7.835, 6.622], [5.702, 0.6, 11.583], [9.718, 5.513, 9.921], [6.089, 7.413, 9.694], [5.692, 5.097, 17.634], [8.34, 2.939, 5.047], [7.462, 1.465, 7.389], [2.718, 5.03, 14.572], [3.593, 0.59, 10.173], [4.505, 3.733, 11.731], [8.862, 6.633, 10.788], [4.378, 4.829, 14.624], [3.541, 6.37, 6.8], [8.438, 3.956, 7.131], [7.603, 0.065, 9.728], [2.795, 9.296, 5.478], [7.503, 2.934, 11.309], [5.598, 9.187, 6.058], [3.343, 10.137, 12.503], [0.24, 7.899, 5.611], [2.081, 9.282, 13.117], [8.367, 3.334, 22.986], [9.873, 1.384, 17.394], [2.855, 6.826, 20.84], [9.471, 6.783, 19.363], [8.366, 10.335, 22.986], [4.528, 1.58, 23.483], [1.71, 5.037, 21.092], [1.863, 6.829, 24.578], [8.41, 1.582, 24.943], [10.895, 6.831, 23.184], [10.894, 3.331, 23.186], [8.181, 3.333, 20.86], [3.157, 5.08, 24.954], [1.863, 3.329, 24.578], [4.197, 3.352, 19.5], [4.894, 0.369, 14.703], [9.524, 3.429, 19.332], [8.41, 5.081, 24.941], [7.117, 3.328, 24.573], [9.537, 8.544, 21.327], [9.78, 5.08, 23.47], [2.782, 3.294, 20.927], [5.607, 5.093, 19.717], [8.092, 10.338, 20.859], [0.717, 1.579, 24.999], [6.788, 3.348, 19.308], [1.463, 10.274, 14.179], [5.97, 1.578, 25.004], [4.208, 1.587, 21.356], [9.529, 1.582, 21.22], [1.863, 10.328, 24.579], [0.716, 5.08, 25.0], [3.116, 6.833, 22.997], [6.646, 6.851, 19.484], [10.753, 5.117, 19.696], [9.56, 5.084, 21.332], [2.808, 10.346, 20.82], [10.893, 10.329, 23.187], [5.37, 1.971, 17.702], [1.723, 8.583, 21.124], [5.641, 10.329, 23.191], [7.117, 6.828, 24.572], [3.158, 1.583, 24.955], [5.97, 8.578, 25.004], [5.525, 1.576, 19.753], [9.78, 1.58, 23.471], [3.094, 5.278, 17.391], [3.115, 3.334, 22.995], [8.368, 6.833, 22.986], [8.119, 6.851, 20.878], [2.86, 7.704, 16.515], [3.158, 8.582, 24.952], [4.529, 8.579, 23.481], [9.436, 10.219, 19.391], [10.777, 8.562, 19.698], [5.97, 5.079, 25.004], [8.409, 8.581, 24.94], [4.71, 3.492, 15.443], [5.548, 8.607, 19.644], [10.647, 1.486, 19.457], [0.716, 8.578, 25.0], [5.641, 3.329, 23.191], [7.003, 8.636, 21.121], [7.117, 10.328, 24.573], [9.781, 8.579, 23.47], [10.474, 6.105, 14.476], [7.006, 1.603, 21.144], [1.407, 10.287, 19.265], [5.642, 6.828, 23.189], [4.528, 5.079, 23.482], [3.115, 10.335, 22.996], [4.253, 8.505, 21.256], [7.052, 5.047, 21.159], [1.531, 3.303, 19.088], [9.938, 0.093, 11.804], [1.436, 6.834, 19.331], [6.858, 3.472, 16.824], [4.217, 10.381, 19.388], [7.712, 9.752, 16.72], [5.534, 10.558, 16.598], [2.566, 7.858, 13.799], [1.637, 6.259, 13.813], [3.146, 3.084, 17.43], [4.254, 5.179, 21.312], [1.674, 1.594, 20.968], [1.526, 5.734, 12.215], [4.862, 6.194, 15.356], [3.356, 0.9, 16.67], [9.109, 6.452, 12.375], [4.159, 6.764, 17.095], [9.085, 4.873, 13.504], [9.179, 10.644, 16.248], [7.984, 4.673, 14.866], [5.276, 8.282, 17.506], [1.928, 2.817, 15.756], [6.663, 10.37, 19.278], [9.106, 0.401, 14.351], [7.394, 1.73, 16.072], [2.911, 1.338, 14.683], [10.233, 3.605, 13.532]]}, "run_times": ["melt and quench of 2 cells with the learned potential PET-MAD, 64 runs (172 atoms): 3,196 to 5,453 s each on 4 vCPUs (AMD EPYC).", "r²SCAN relaxation, 128 runs (172 atoms): 432 to 8,788 s each on 16 vCPUs (AMD EPYC, Intel Xeon).", "HSE06 single point, 4 runs (172 atoms): 599 to 1,943 s each on 16 vCPUs (AMD EPYC, Intel Xeon)."]}